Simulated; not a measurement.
{"formula": "Y4PdSeS2", "space_group": "P2/m", "property": "orbital make-up of the electronic states", "method": {"name": "r²SCAN, with Löwdin's projections of the states", "program": "our DFT code", "known_error": "In our tests on 61 crystals, our DFT code and VASP agreed within 0.05 eV on a centre and 1 point on a share nine times in ten, but another choice of orbitals often changes a share by 10 to 60% of itself, and typically moves a centre by 0.1 eV, or by 0.3 for an early metal's d and 0.7 for a metal's p."}, "notes": ["Our DFT code projects the states on free atoms' orbitals, made orthogonal by Löwdin's method, and our own script averages over energy, so counts and shares are approximate.", "A shell's centre is the mean energy of the middle 80% of its filled states, over all its element's atoms, and its marks are the means around their 10% and 90% points. Its count includes its share of the bonds, so a formally empty shell has one too.", "Energies are from the Fermi level, and states are counted down to −12 eV, or −17 for Y 4d, Se 4p and S 3p. A shell may have gaps between its marks, so its centre is a mean and needn't be a level. Weight in a distant band can pull a mark far out, and the centre too.", "Densities of states are of both spins, and are converged to about 5%, except beside narrow peaks and in dips. Those at the Fermi level are averaged over about 0.1 eV, so beside a steep edge they take in its tail.", "The rest of the states lies in shells that aren't named, such as most elements' outer s, or in no orbital, as between the atoms. Most metals' empty p shells aren't projected on, so their neighbours' counts and shares take in part of that weight.", "The d shell of Y is wide enough to take in part of the neighbours' states, so its weight in the filled states and at the Fermi level can be too high.", "These states are calculated without spin–orbit coupling, which would split Se 4p."], "structure": {"cell": {"a": 6.965, "b": 3.936, "c": 6.985, "beta": 108.92}, "sites": [["Y", "2m", 0.2427, 0, 0.7376], ["Y", "2n", 0.2448, 0.5, 0.2532], ["Pd", "1a", 0, 0, 0], ["Se", "1e", 0.5, 0.5, 0], ["S", "1f", 0, 0.5, 0.5], ["S", "1g", 0.5, 0, 0.5]], "relaxed_in": "r²SCAN", "starting_structure": "a calculated one from the Alexandria database"}, "values": {"filled_shells": {"Y 4d": {"electrons_per_atom": 2.1, "centre_eV": null, "lower_mark_eV": null, "upper_mark_eV": -0.3}, "Pd 4d": {"electrons_per_atom": 9.3, "centre_eV": -3.51, "lower_mark_eV": -4.1, "upper_mark_eV": -3.2}, "Se 4p": {"electrons_per_atom": 4.6, "centre_eV": -4.81, "lower_mark_eV": -6.0, "upper_mark_eV": -3.6}, "S 3p": {"electrons_per_atom": 4.6, "centre_eV": -5.27, "lower_mark_eV": -6.2, "upper_mark_eV": -4.1}}, "states_at_the_fermi_level_per_eV_per_atom": 0.47, "mean_states_per_eV_per_atom_in_ranges_from_the_fermi_level": {"−1.5 to 0 eV": 0.33, "−0.3 to 0 eV": 0.47, "0 to 0.3 eV": 0.57, "0 to 1.5 eV": 0.52}, "shares_at_the_fermi_level_percent": {"Y 4d": 78, "S 3p": 3, "Pd 4d": 2, "Se 4p": 2, "the rest": 15}, "states_at_the_fermi_level_per_eV_per_atom_of_its_element": {"Y 4d": 0.73, "Pd 4d": 0.091, "Se 4p": 0.065, "S 3p": 0.064}}, "ground_state": {"method": "r²SCAN", "program": "our DFT code", "energy_above_hull_meV_per_atom": 46, "magnetic_order": "none"}, "notes_on_the_results": {"notes": ["Part of Y 4d lies far down, among the s bands, which pull its lower mark down to −9.3 eV, and can pull its centre too, which comes out at −3.18 eV, so neither is given as a value.", "Within 1.5 eV of the Fermi level the density of states, per eV and atom and averaged over about 0.1 eV, is highest (0.67) at the upper end of that range. Unaveraged, it is under 0.002, as in a gap or a very light band, from about −1.97 to −1.12 eV."]}, "run_times": {"this_property": ["Our DFT code, r²SCAN single point with density of states (8 atoms, 324 k-points, 1,700-point k-mesh for the density of states): 36 s on 16 vCPUs (AMD EPYC)."]}}